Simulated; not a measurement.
{"material": "amorphous SiO₂/largely crystalline HfO₂ with an oxide layer of 75% V and 25% Tc", "family": "dipole layers between amorphous silica and largely crystalline hafnia", "design": {"dopant": "Tc", "codopant": "V", "share": 75}, "added_cations_1e14_per_cm2": {"Tc": 1.81, "V": 5.44}, "method": "Learned potentials made this structure. NEP89 quenched the two films, and PET-MAD relaxed them, and then, with every mass set to 25 u, melted the middle of the stack at 5000 K, held it at 3200 K for 4.5 ps, cooled it to 1400 K in 9 ps and then to 100 K, and relaxed it. r²SCAN at 500 eV (PAW, Γ point, dipole correction) then relaxed it for up to 12 steps, towards 0.12 eV/Å. Atoms tagged 0 stayed where the potentials put them, and those tagged 2 moved as one body. The undoped stacks' and crystalline oxides' values were calculated beforehand in the DFT code, with the same PAW files. A threshold shift is the vacuum step of a blank, which is the same stack with a layer of HfO₂, less this stack's. In trials with Tc alone, no chain of bonds joined the silica to the hafnia in 8 of 11 cells. The shift of such a cell is that of two separate faces with the oxide between them, and not of a bonded gate stack.", "check_against_measurements": "This method missed its check: for six elements, differences between mean shifts were 0.32 V off, where 0.25 was allowed and predicting no change gives 0.44. That supports a large change's direction, and not its size. The other quantities are unchecked. No measured shift was compared for Tc. No measured shift was compared for V.", "limits": "There is no silicon channel, gate metal or fixed charge, and the layer was put at the interface by hand. The potentials have no explicit long-range electrostatics. PET-MAD's energies favour large dipoles more than r²SCAN's do, so it probably exaggerates differences between layers. The slab's free faces can set its gap. The melt's height is fixed by an assumed volume for each oxide, which the added thickness mostly repeats.", "note": "This is one small glass. Its step scatters from glass to glass by 0.6 to 1.2 V, depending on the layer, so only the mean of many is a prediction. A state's shares are as the DFT code divides it among the atoms, and another division would give other shares.", "zero_of_the_shifts": "The blank only adds HfO₂ to HfO₂, which should shift nothing, yet its vacuum step lies 0.26 ± 0.05 V from that of the stack with no layer, for an unknown cause. So the zero of these shifts is unsure by about that much, and those from the blank were mostly more negative than the measured ones. This layer's mean shift is negative from the blank and positive from the stack with no layer, so the calculation doesn't show which way it moves a threshold.", "r2SCAN": {"vacuum_step_hafnia_less_silica_eV": -1.097, "slab_gap_eV": 1.166, "highest_filled_state_shares": {"O": 0.94, "Si": 0.0, "Hf": 0.05, "Tc": 0.0, "V": 0.0}, "lowest_empty_state_shares": {"O": 0.45, "Si": 0.0, "Hf": 0.03, "Tc": 0.5, "V": 0.01}, "threshold_shift_V": -0.725, "largest_force_left_eV_per_angstrom": 0.044, "dopants": {"Tc": {"effective_coordination_number": 4.96, "oxygen_bond_angstrom": 1.807, "share_of_its_oxygens_on_Si": 0.0, "share_of_its_oxygens_on_Hf": 0.82}, "V": {"effective_coordination_number": 3.89, "oxygen_bond_angstrom": 1.724, "share_of_its_oxygens_on_Si": 0.12, "share_of_its_oxygens_on_Hf": 0.71}}, "Si_O_Si_bridges": 46, "oxygens_on_one_Si": 4, "O_O_bonds": 0}, "structure_from_the_learned_potentials": {"cell_angstrom": [10.5, 10.5, 31.0], "elements": "O O Si O O O O O O Si Si Si Si O O Si O Si O O O Si Si O O Si O O Si O O O O Si O Si Si O O Si O O O O O O O O Si O O O Si O O O O Si Si Si Si O Si Si O O O O O Si O O Hf O O Hf O Hf Hf O O O Hf Hf O O Hf O Hf O Hf O O O Hf O Hf O O O O O Hf O O O O O O O O O O O O O O O O Hf O O Hf Hf O O O Hf O O Hf Hf O O O Hf O O Hf Hf O Hf Hf Hf O O O O O O Tc O V O V V O V O O V O O O O O O O Tc V O O O O", "tags": "110010010100100011101110111010101001111001101001011001010110000100111010212121212121211122222212111112212222111211112111111211222211222212212122111111111111111111111111111111", "positions_angstrom": [[0.708, 2.917, 12.462], [4.327, 8.525, 10.008], [0.344, 5.976, 6.348], [9.718, 9.804, 5.537], [6.736, 2.812, 10.41], [4.152, 6.838, 8.035], [7.251, 0.693, 5.421], [9.756, 4.802, 11.192], [0.529, 8.757, 7.656], [6.916, 10.038, 11.489], [0.458, 9.596, 9.028], [3.5, 6.407, 6.608], [5.951, 5.896, 11.984], [6.832, 5.11, 6.898], [0.654, 3.058, 8.08], [5.507, 4.121, 6.767], [6.914, 10.282, 9.899], [9.607, 8.793, 11.458], [7.455, 5.112, 9.21], [6.113, 8.684, 8.041], [1.99, 2.496, 10.195], [6.167, 4.111, 9.592], [8.993, 5.98, 12.007], [4.323, 5.068, 6.151], [0.285, 9.581, 12.243], [1.778, 9.734, 11.64], [3.317, 2.32, 18.462], [5.189, 3.599, 8.275], [0.671, 2.1, 9.341], [5.562, 2.706, 5.895], [7.328, 9.321, 17.307], [8.28, 10.356, 7.624], [7.121, 0.928, 12.217], [6.818, 10.139, 8.308], [4.544, 0.043, 5.505], [2.083, 2.316, 11.816], [4.494, 2.604, 13.577], [5.553, 9.406, 12.034], [9.644, 9.172, 9.872], [5.759, 1.071, 6.058], [3.595, 9.379, 7.655], [3.974, 2.931, 15.058], [7.465, 6.334, 11.551], [9.48, 6.137, 7.278], [3.369, 3.007, 12.469], [8.721, 3.647, 7.629], [3.735, 7.748, 5.646], [1.694, 9.358, 10.055], [0.486, 8.895, 6.021], [9.887, 2.299, 10.319], [9.923, 7.243, 11.69], [1.92, 6.02, 6.826], [4.563, 8.34, 8.459], [8.482, 3.02, 12.466], [1.916, 9.595, 5.577], [5.407, 4.925, 10.783], [0.292, 7.362, 5.452], [4.372, 8.414, 11.603], [7.029, 2.494, 11.99], [8.717, 0.44, 6.153], [3.476, 9.358, 6.027], [0.119, 4.393, 5.87], [10.071, 3.192, 6.864], [9.843, 3.252, 11.641], [9.642, 1.796, 6.151], [0.574, 0.648, 8.652], [2.927, 8.773, 12.222], [2.233, 0.726, 11.993], [6.799, 6.843, 18.152], [8.234, 5.179, 7.766], [8.136, 9.114, 11.984], [5.866, 0.78, 7.654], [6.589, 5.865, 24.052], [4.656, 0.523, 16.325], [4.841, 6.979, 23.761], [2.906, 1.901, 16.48], [6.588, 4.492, 25.524], [1.286, 9.686, 21.389], [1.342, 3.202, 25.152], [6.593, 5.567, 21.885], [3.091, 4.493, 25.523], [6.617, 2.978, 21.914], [8.341, 8.452, 25.148], [6.676, 7.047, 20.28], [1.343, 9.707, 23.565], [3.146, 8.21, 21.323], [5.549, 9.928, 18.009], [1.488, 0.933, 20.134], [3.089, 5.865, 24.05], [3.09, 9.742, 25.524], [10.09, 0.619, 24.048], [10.09, 4.495, 25.525], [3.091, 2.052, 25.579], [6.591, 7.302, 25.577], [10.011, 7.148, 20.048], [1.342, 4.456, 23.568], [2.233, 9.158, 18.032], [8.296, 8.348, 19.928], [0.906, 8.816, 19.516], [10.115, 0.179, 15.542], [1.817, 0.372, 17.211], [8.339, 4.457, 23.569], [8.341, 3.201, 25.152], [0.702, 3.465, 19.69], [10.091, 2.054, 25.576], [3.09, 7.301, 25.575], [4.841, 1.73, 23.762], [10.091, 7.305, 25.576], [2.588, 0.468, 14.804], [1.957, 7.996, 16.305], [10.086, 5.64, 21.881], [8.339, 9.706, 23.564], [6.137, 5.562, 13.573], [10.141, 8.369, 21.668], [6.306, 1.199, 18.681], [3.116, 3.026, 21.073], [8.34, 6.981, 23.76], [3.042, 0.18, 21.964], [6.618, 0.406, 21.852], [4.843, 9.696, 21.382], [6.564, 8.37, 21.86], [10.141, 0.39, 21.831], [4.907, 4.297, 21.412], [6.59, 0.616, 24.052], [4.264, 8.73, 14.514], [9.481, 7.352, 17.912], [10.09, 9.745, 25.518], [1.342, 8.452, 25.148], [4.84, 9.703, 23.567], [1.342, 1.733, 23.761], [10.063, 1.908, 20.211], [8.325, 9.569, 21.482], [4.841, 4.454, 23.566], [6.591, 2.052, 25.578], [6.591, 9.743, 25.523], [4.841, 8.449, 25.15], [10.031, 3.103, 21.865], [8.34, 1.733, 23.76], [3.09, 0.616, 24.052], [1.216, 4.364, 21.368], [1.34, 6.982, 23.76], [8.393, 4.373, 21.476], [10.09, 5.867, 24.052], [4.841, 3.201, 25.15], [1.398, 6.101, 20.202], [8.95, 5.6, 13.589], [9.892, 1.278, 18.151], [8.384, 5.851, 20.078], [7.705, 7.223, 15.572], [1.065, 2.663, 16.101], [10.157, 1.579, 16.456], [4.8, 0.965, 13.527], [3.113, 6.758, 20.361], [3.935, 6.114, 15.753], [7.937, 7.68, 17.28], [3.144, 1.604, 19.984], [4.829, 1.19, 20.67], [3.569, 7.653, 15.842], [5.909, 3.122, 12.972], [4.752, 6.951, 12.066], [7.526, 5.718, 14.667], [5.702, 3.368, 19.744], [8.828, 2.447, 15.954], [4.279, 8.569, 17.175], [3.091, 5.415, 21.909], [4.771, 5.997, 20.185], [8.249, 0.708, 20.204], [3.031, 7.301, 18.829], [6.689, 1.87, 20.338], [4.133, 10.442, 14.736], [7.471, 4.566, 15.724], [8.246, 3.029, 19.929], [3.609, 10.235, 19.192], [5.619, 8.816, 19.666]]}, "structure_after_r2SCAN": {"cell_angstrom": [10.5, 10.5, 31.0], "elements": "O O Si O O O O O O Si Si Si Si O O Si O Si O O O Si Si O O Si O O Si O O O O Si O Si Si O O Si O O O O O O O O Si O O O Si O O O O Si Si Si Si O Si Si O O O O O Si O O Hf O O Hf O Hf Hf O O O Hf Hf O O Hf O Hf O Hf O O O Hf O Hf O O O O O Hf O O O O O O O O O O O O O O O O Hf O O Hf Hf O O O Hf O O Hf Hf O O O Hf O O Hf Hf O Hf Hf Hf O O O O O O Tc O V O V V O V O O V O O O O O O O Tc V O O O O", "tags": "110010010100100011101110111010101001111001101001011001010110000100111010212121212121211122222212111112212222111211112111111211222211222212212122111111111111111111111111111111", "positions_angstrom": [[0.596, 2.82, 12.495], [4.33, 8.48, 10.016], [0.344, 5.976, 6.348], [9.718, 9.804, 5.537], [6.653, 2.785, 10.439], [4.152, 6.838, 8.035], [7.251, 0.693, 5.421], [9.745, 4.76, 11.199], [0.529, 8.757, 7.656], [6.902, 10.017, 11.491], [0.458, 9.596, 9.028], [3.5, 6.407, 6.608], [5.964, 5.868, 12.001], [6.832, 5.11, 6.898], [0.654, 3.058, 8.08], [5.507, 4.121, 6.767], [6.904, 10.276, 9.903], [9.595, 8.769, 11.438], [7.453, 5.082, 9.215], [6.113, 8.684, 8.041], [1.93, 2.478, 10.259], [6.154, 4.098, 9.599], [8.996, 5.961, 11.987], [4.323, 5.068, 6.151], [0.276, 9.514, 12.257], [1.767, 9.682, 11.651], [3.279, 2.086, 18.651], [5.189, 3.599, 8.275], [0.64, 2.1, 9.349], [5.562, 2.706, 5.895], [7.213, 9.076, 17.485], [8.28, 10.356, 7.624], [7.091, 0.9, 12.237], [6.818, 10.139, 8.308], [4.544, 0.043, 5.505], [1.999, 2.257, 11.878], [4.403, 2.473, 13.681], [5.541, 9.386, 12.044], [9.637, 9.187, 9.866], [5.759, 1.071, 6.058], [3.595, 9.379, 7.655], [3.893, 2.741, 15.187], [7.466, 6.309, 11.543], [9.48, 6.137, 7.278], [3.258, 2.922, 12.61], [8.721, 3.647, 7.629], [3.735, 7.748, 5.646], [1.685, 9.338, 10.062], [0.486, 8.895, 6.021], [9.828, 2.277, 10.302], [9.914, 7.213, 11.611], [1.92, 6.02, 6.826], [4.563, 8.34, 8.459], [8.382, 3.04, 12.454], [1.916, 9.595, 5.577], [5.4, 4.921, 10.793], [0.292, 7.362, 5.452], [4.374, 8.378, 11.611], [6.933, 2.462, 12.02], [8.717, 0.44, 6.153], [3.476, 9.358, 6.027], [0.119, 4.393, 5.87], [10.071, 3.192, 6.864], [9.765, 3.207, 11.642], [9.642, 1.796, 6.151], [0.574, 0.648, 8.652], [2.924, 8.726, 12.229], [2.195, 0.672, 12.036], [6.728, 6.582, 18.337], [8.234, 5.179, 7.766], [8.128, 9.092, 11.979], [5.866, 0.78, 7.654], [6.513, 5.617, 24.237], [4.574, 0.338, 16.48], [4.764, 6.73, 23.946], [2.832, 1.719, 16.634], [6.512, 4.244, 25.709], [1.211, 9.457, 21.577], [1.265, 2.953, 25.337], [6.516, 5.294, 22.056], [3.015, 4.244, 25.708], [6.516, 2.682, 22.102], [8.264, 8.203, 25.333], [6.599, 6.819, 20.464], [1.266, 9.458, 23.751], [3.075, 7.989, 21.486], [5.43, 9.654, 18.171], [1.421, 0.703, 20.312], [3.013, 5.617, 24.235], [3.013, 9.494, 25.709], [10.014, 0.37, 24.233], [10.014, 4.246, 25.71], [3.014, 1.803, 25.764], [6.514, 7.053, 25.762], [9.938, 6.948, 20.223], [1.265, 4.208, 23.754], [2.144, 8.951, 18.192], [8.216, 8.144, 20.11], [0.832, 8.601, 19.689], [10.129, -0.282, 15.847], [1.778, 0.192, 17.404], [8.262, 4.208, 23.754], [8.264, 2.953, 25.337], [0.636, 3.275, 19.858], [10.014, 1.805, 25.761], [3.013, 7.052, 25.76], [4.764, 1.482, 23.947], [10.014, 7.056, 25.761], [2.513, 0.311, 14.95], [1.834, 7.854, 16.439], [10.013, 5.407, 22.069], [8.262, 9.458, 23.749], [6.202, 5.468, 13.571], [10.065, 8.137, 21.851], [6.215, 0.907, 18.956], [3.032, 2.834, 21.233], [8.263, 6.732, 23.946], [2.964, -0.046, 22.141], [6.53, 0.147, 22.004], [4.764, 9.481, 21.563], [6.494, 8.125, 22.039], [10.083, 0.16, 22.015], [4.795, 4.08, 21.616], [6.513, 0.367, 24.237], [4.159, 8.594, 14.619], [9.403, 7.132, 18.098], [10.013, 9.496, 25.703], [1.265, 8.203, 25.333], [4.763, 9.455, 23.752], [1.265, 1.484, 23.946], [10.04, 1.691, 20.365], [8.253, 9.351, 21.667], [4.765, 4.206, 23.752], [6.515, 1.803, 25.763], [6.514, 9.494, 25.708], [4.764, 8.201, 25.336], [9.965, 2.869, 22.025], [8.264, 1.484, 23.946], [3.013, 0.367, 24.238], [1.161, 4.141, 21.547], [1.263, 6.733, 23.945], [8.353, 4.172, 21.673], [10.013, 5.618, 24.238], [4.765, 2.952, 25.335], [1.323, 5.898, 20.413], [8.979, 5.64, 13.584], [9.802, 1.119, 18.308], [8.318, 5.638, 20.276], [7.674, 6.958, 15.767], [0.945, 2.351, 16.18], [10.085, 1.22, 16.582], [4.716, 0.834, 13.638], [3.034, 6.55, 20.519], [3.753, 5.975, 15.76], [7.854, 7.437, 17.462], [3.092, 1.368, 20.168], [4.727, 1.004, 20.877], [3.426, 7.515, 15.919], [5.796, 3.011, 13.035], [4.781, 6.934, 12.122], [7.583, 5.559, 14.683], [5.677, 3.18, 19.917], [8.729, 1.947, 15.95], [4.171, 8.342, 17.3], [3.026, 5.198, 22.093], [4.688, 5.774, 20.384], [8.218, 0.544, 20.433], [2.947, 7.071, 18.981], [6.656, 1.718, 20.494], [4.064, 10.307, 14.862], [7.621, 4.262, 15.56], [8.164, 2.846, 20.094], [3.537, 10.004, 19.365], [5.526, 8.578, 19.841]]}, "run_times": ["melt and quench of 2 cells with the learned potential PET-MAD, 64 runs (174 atoms): 2,580 to 5,944 s each on 4 vCPUs (AMD EPYC, Intel Xeon).", "r²SCAN relaxation, 127 runs (174 atoms): 127 to 1,290 s each on 16 vCPUs (AMD EPYC, Intel Xeon).", "HSE06 single point, 4 runs (174 atoms): 1,443 to 2,003 s each on 16 vCPUs (Intel Xeon)."]}